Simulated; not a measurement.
{"formula": "TiSn7O16", "space_group": "Immm", "property": "surface energy and band edges", "of": {"face": "(0 1 0)", "termination": "4 O, with TiSn7O8 at 1.29 Å beneath it as cut"}, "method": {"name": "r²SCAN on a slab, with HSE06 for the band edges that are marked so", "program": "dft", "known_error": "In our tests on ten faces, ionisation energies were on average 0.4 eV off in HSE06 and 0.8 in r²SCAN, and up to 1.1 and 1.7 too low (MgO), and seven faces' affinities 0.3 and 0.4 eV off on average, and up to 0.9 and 1.2; the surface energy is untested."}, "notes": ["The band edges are the crystal's own, and leave out the face's states in the gap.", "The cut breaks 9.4 Sn–O (2.05 to 2.08 Å) bonds per nm², for the two new faces together.", "The slab is bare and stoichiometric. A learned potential (PET-OMat) chose its cut and starting positions, from which r²SCAN relaxed it, with its middle held. A reconstruction may have been missed.", "The values leave out spin–orbit coupling.", "The remaining notes are on the crystal's structure and ground state.", "The gap in r²SCAN is typically 20 to 30% too narrow, by our tests."], "caution": "Some of these results are doubtful; see the notes after them.", "values": {"surface_energy_J_per_m2": 1.21, "ionisation_energy_eV": 7.93, "electron_affinity_eV": 5.61, "ionisation_energy_hse06_eV": 8.82, "electron_affinity_hse06_eV": 5.44, "gap_at_face_eV": 1.7, "filled_surface_states_above_valence_top_eV": 0.42, "empty_surface_states_below_conduction_bottom_eV": 0.2, "tensile_surface_stress_averaged_over_directions_N_per_m": 0.7, "outer_atoms_move_out_from_slab_middle_A": {"O": 0.02}}, "structure": {"cell": {"a": 6.7, "b": 6.708, "c": 12.692}, "sites": [["Ti", "2a", 0, 0, 0], ["Sn", "2c", 0.5, 0.5, 0], ["Sn", "4i", 0, 0, 0.2474], ["Sn", "4j", 0.5, 0, 0.1236], ["Sn", "4j", 0.5, 0, 0.3757], ["O", "4e", 0.2988, 0, 0], ["O", "4f", 0.1955, 0.5, 0], ["O", "8l", 0, 0.1904, 0.1189], ["O", "8l", 0, 0.1944, 0.374], ["O", "8m", 0.3058, 0, 0.2499]], "relaxed_in": "r²SCAN", "starting_structure": "an ordered model of a disordered alloy, made by putting other elements into a structure from the Materials Project or the Crystallography Open Database and relaxing it with the learned potential PET-OMat", "slab": {"atoms": 144, "thickness_A": 20.1, "surface_cell": {"a": 6.7, "b": 12.69, "gamma": 90.0}}}, "ground_state": {"method": "r²SCAN", "program": "dft", "energy_above_hull_meV_per_atom": 15, "magnetic_order": "none"}, "notes_on_the_results": {"notes": ["The surface stress isn't converged with thickness: a thinner slab gives 1.3 N/m."]}, "run_times": {"this_property": ["The learned potential PET-OMat, first guess at the structure, which DFT may not use (24 atoms): 8 s on 4 vCPUs (Intel Xeon).", "The learned potential PET-OMat, screening and relaxations of candidate slabs, 4 runs: from 81 s (at most 128 atoms, 1 face) to 4.8 min (at most 128 atoms, 12 faces) on 16 vCPUs (Intel Xeon), summing to 9.9 min.", "r²SCAN relaxation in a fixed cell, 6 runs (cell with vacuum): from 53 s (96 atoms, 6 k-points, 8 steps) to 1.9 min (144 atoms, 6 k-points, 7 steps) on 16 vCPUs, summing to 8.1 min.", "r²SCAN single point, 8 runs (cell with vacuum): from 14 s (72 atoms, 4 k-points) to 65 s (120 atoms, 9 k-points) on 16 vCPUs (AMD EPYC), summing to 5.5 min.", "r²SCAN single point, 5 runs: from 13 s (24 atoms, 54 k-points) to 52 s (96 atoms, 2 k-points, cell with vacuum) on 4 vCPUs (AMD EPYC), summing to 2.4 min.", "r²SCAN single point with band energies, 3 runs (cell with vacuum): from 1.9 min to 2.6 min (both of those: 144 atoms, 6 k-points, bands at 14 k-points) on 16 vCPUs, summing to 6.6 min.", "r²SCAN single point with band energies, 2 runs (24 atoms, bands at 1 k-point): 8 s (3×3×3 k-mesh) and 12 s (32 k-points) on 4 vCPUs (AMD EPYC).", "HSE06 single point (24 atoms, 32 k-points): 19 s on 16 vCPUs (AMD EPYC).", "HSE06 single point, 3 runs (cell with vacuum): from 14 min (72 atoms, 4 k-points) to 27 min (96 atoms, 2 k-points) on 16 vCPUs (AMD EPYC), summing to 58 min.", "Together these used 24 vCPU-hours.", "These runs were for 3 cuts of its faces together."]}}